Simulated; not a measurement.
{"formula": "CsAg5Te3", "space_group": "P4_2/mnm", "property": "relaxed structure and ground state", "method": {"name": "RPBE", "program": "dft", "in_general": "The crystal is relaxed with density functional theory in a plane-wave PAW code, using RPBE, a GGA functional, with spin. DFT starts from a learned potential's guess (PET-MAD or PET-OMat) where that lies near the starting structure, and from the starting structure too where the guess goes far. A few collinear magnetic orders are tried wherever a moment survives, and the relaxation keeps the starting symmetry unless such an order lowers it. All this is at 0 K, for perfectly ordered crystals, without zero-point energy, spin–orbit coupling, a Hubbard U or long-range dispersion forces.", "caveats": ["Spin–orbit coupling, which is left out, may narrow or close this gap. In our tests on 257 tellurides, pooled over methods from PBE and r²SCAN to hybrids and G₀W₀, it took 0.2 eV off the gap in the median, and up to 0.6."]}, "structure": {"cell": {"a": 15.28, "c": 4.777}, "sites": [["Cs", "4f", 0.113, 0.113, 0], ["Ag", "4g", 0.1777, 0.8223, 0], ["Ag", "8i", 0.0189, 0.3922, 0], ["Ag", "8i", 0.2118, 0.4247, 0], ["Te", "4f", 0.3937, 0.3937, 0], ["Te", "8i", 0.1668, 0.6162, 0]], "relaxed_in": "RPBE", "starting_structure": "a measured one from the Crystallography Open Database", "before_relaxation": {"space_group": "P4_2/mnm", "cell": {"a": 14.672, "c": 4.601}, "sites": [["Cs", "4f", 0.1133, 0.1133, 0], ["Ag", "4g", 0.1762, 0.8238, 0], ["Ag", "8i", 0.0177, 0.3955, 0], ["Ag", "8i", 0.2142, 0.4184, 0], ["Te", "4f", 0.4003, 0.4003, 0], ["Te", "8i", 0.1721, 0.6154, 0]]}}, "values": {"volume_Å3_per_atom": 30.98, "density_g_per_cm3": 6.28, "formation_energy_eV_per_atom": -0.313, "band_gap_eV": 0.24, "least_direct_gap_eV": 0.24, "magnetic_order": "none"}, "measured": ["Measured at an unlisted temperature: a = 14.672 Å and c = 4.601 Å (Li et al., Journal of Alloys and Compounds, 1995; COD 1509919). The relaxed volume is 12.6% larger. In the measured cell, the relaxed fractional coordinates put every atom within 0.14 Å of its measured place."], "notes_on_the_results": {"notes": ["Relaxed CsAg₅Te₃: space group P4_2/mnm, 36 atoms in the primitive cell, 30.98 Å³ per atom, 6.28 g/cm³", "Neighbours: Cs has 8 Te (4 at 4.12 and 4 at 4.13 Å) [CsTe₈ cube]. Ag1 has 4 Te (2 at 2.84 and 2 at 3.15 Å) and 4 Ag at 3.32 Å [AgTe₄ tetrahedron, uneven bonds, angles 96 to 114°]. Ag2 has 3 Te (1 at 2.84 and 2 at 2.95 Å) and 8 Ag at 2.99 to 3.36 Å. Ag3 has 4 Te (1 at 2.82, 1 at 3.00 and 2 at 3.13 Å) and 5 Ag (1 at 2.99, 2 at 3.21 and 2 at 3.32 Å) [AgTe₄ tetrahedron, uneven bonds, angles 99 to 113°]. Te1 has 4 Ag (2 at 2.82 and 2 at 2.84 Å) and 4 Cs at 4.12 Å [TeAg₄Cs₄ square antiprism]. Te2 has 7 Ag at 2.84 to 3.15 Å and 2 Cs at 4.13 Å.", "Formation energy: −0.313 eV per atom, from bcc Cs (space group Im-3m), fcc Ag (space group Fm-3m) and trigonal Te (space group P3_121).", "Magnetism: no moments survive from a start with parallel spins.", "Band gap (RPBE): 0.24 eV, direct, at Γ. Spin–orbit coupling, which is left out, may narrow or close this gap. In our tests on 257 tellurides, pooled over methods from PBE and r²SCAN to hybrids and G₀W₀, it took 0.2 eV off the gap in the median, and up to 0.6."]}, "run_times": {"this_calculation": ["The learned potential PET-MAD, first guess at the structure, which DFT may not use (36 atoms): 12 s on 4 vCPUs (AMD EPYC).", "RPBE single point, 4 runs (36 atoms): from 21 s (12 k-points, light settings) to 1.9 min (12 k-points, spin-polarised) on 4 vCPUs (AMD EPYC), summing to 3.8 min.", "RPBE relaxation (36 atoms, 40 k-points, 7 steps): 40 s on 16 vCPUs (AMD EPYC).", "RPBE single point with band energies (36 atoms, 20 k-points, bands at 39 k-points): 47 s on 16 vCPUs (AMD EPYC).", "RPBE single point with band energies (36 atoms, 20 k-points, bands at 3 k-points): 41 s on 4 vCPUs (AMD EPYC).", "Together these used 42 vCPU-minutes."]}}